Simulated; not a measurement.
{"material": "amorphous SiO₂/largely crystalline HfO₂ with an oxide layer of 50% La and 50% Pr", "family": "dipole layers between amorphous silica and largely crystalline hafnia", "design": {"dopant": "Pr", "codopant": "La", "share": 50}, "added_cations_1e14_per_cm2": {"La": 3.63, "Pr": 3.63}, "method": "Learned potentials made this structure. NEP89 quenched the two films, and PET-MAD relaxed them, and then, with every mass set to 25 u, melted the middle of the stack at 5000 K, held it at 3200 K for 4.5 ps, cooled it to 1400 K in 9 ps and then to 100 K, and relaxed it. r²SCAN in our DFT code at 500 eV (PAW, Γ point, dipole correction) then relaxed it for up to 12 steps, towards 0.12 eV/Å. Atoms tagged 0 stayed where the potentials put them, and those tagged 2 moved as one body. The undoped stacks' and crystalline oxides' values were calculated beforehand in our DFT code, with the same PAW files. A threshold shift is the vacuum step of a blank, which is the same stack with a layer of HfO₂, less this stack's. The learned potential is poor for open 4f shells, so it melted La in place of Pr, and only the DFT relaxation tells the two apart. There Pr is trivalent, with its 4f electrons held in the core, so their levels are left out of the gap.", "check_against_measurements": "This method missed its check: for six elements, differences between mean shifts were 0.32 V off, where 0.25 was allowed and predicting no change gives 0.44. That supports a large change's direction, and not its size. The other quantities are unchecked. No measured shift was compared for Pr.", "limits": "There is no silicon channel, gate metal or fixed charge, and the layer was put at the interface by hand. The potentials have no explicit long-range electrostatics. PET-MAD's energies favour large dipoles more than r²SCAN's do, so it probably exaggerates differences between layers. The slab's free faces can set its gap. The melt's height is fixed by an assumed volume for each oxide, which the added thickness mostly repeats.", "note": "This is one small glass. Its step scatters from glass to glass by 0.6 to 1.2 V, depending on the layer, so only the mean of many is a prediction. A state's shares are as our DFT code divides it among the atoms, and another division would give other shares.", "caution": "Some of these results are doubtful; see the notes after them.", "zero_of_the_shifts": "The blank only adds HfO₂ to HfO₂, which should shift nothing, yet its vacuum step lies 0.26 ± 0.05 V from that of the stack with no layer, for an unknown cause. So the zero of these shifts is unsure by about that much, and those from the blank were mostly more negative than the measured ones.", "threshold_shift_of_all_cells_V": {"mean": -0.665, "standard_error": 0.074, "cells": 126, "mean_from_the_stack_with_no_layer": -0.4}, "r2SCAN": {"vacuum_step_hafnia_less_silica_eV": 0.498, "slab_gap_eV": 3.449, "highest_filled_state_shares": {"O": 0.95, "Si": 0.0, "Hf": 0.05, "Pr": 0.0, "La": 0.0}, "lowest_empty_state_shares": {"O": 0.69, "Si": 0.18, "Hf": 0.01, "Pr": 0.08, "La": 0.04}, "threshold_shift_V": -2.091, "largest_force_left_eV_per_angstrom": 0.085, "dopants": {"La": {"effective_coordination_number": 5.21, "oxygen_bond_angstrom": 2.414, "share_of_its_oxygens_on_Si": 0.35, "share_of_its_oxygens_on_Hf": 0.65}, "Pr": {"effective_coordination_number": 5.23, "oxygen_bond_angstrom": 2.4, "share_of_its_oxygens_on_Si": 0.47, "share_of_its_oxygens_on_Hf": 0.47}}, "Si_O_Si_bridges": 43, "oxygens_on_one_Si": 10, "O_O_bonds": 0}, "structure_from_the_learned_potentials": {"cell_angstrom": [10.5, 10.5, 30.0], "elements": "O O O Si O O Si O O Si Si Si O O Si Si O Si O Si O Si Si Si O O Si O Si O O O Si Si O O Si O O Si O O Si O O O O O O O O O O Si O Si Si O O Si O O O O O O O O Si O O O O O O O Hf Hf Hf Hf Hf Hf O Hf O Hf O O O O Hf O Hf O O O Hf O O Hf O O O O O O Hf Hf O O O O Hf Hf O O O O O O O O O O Hf O O O O O Hf Hf Hf Hf O Hf O Hf O O O O O Hf O Pr O O O O O La O O Pr O Pr La Pr O O La O La", "tags": "10010000100000111011110111110010001010000100001011110011000110000111010121122221211111121222112222112211111121212121211121222121221122221212122111111111111111111111", "positions_angstrom": [[1.625, 0.119, 13.103], [1.394, 6.51, 7.671], [8.62, 4.161, 5.414], [0.566, 6.398, 11.222], [8.257, 10.079, 8.953], [5.277, 7.773, 5.885], [3.845, 8.242, 6.453], [9.301, 0.424, 6.852], [5.075, 8.32, 10.413], [4.896, 7.31, 9.164], [1.675, 0.043, 9.039], [8.517, 4.153, 8.542], [9.757, 8.275, 7.585], [2.667, 0.768, 8.002], [8.397, 9.972, 10.594], [7.1, 2.153, 11.134], [9.824, 10.353, 11.215], [6.628, 7.547, 6.739], [4.344, 5.916, 9.822], [2.841, 0.148, 12.094], [4.119, 2.222, 10.217], [10.126, 2.365, 14.878], [4.367, 3.67, 6.456], [4.727, 8.163, 11.992], [7.32, 0.59, 11.144], [9.997, 5.189, 11.644], [8.455, 4.705, 11.424], [6.12, 1.82, 20.103], [2.022, 5.938, 6.288], [6.277, 7.185, 8.306], [7.83, 9.708, 13.65], [3.202, 4.806, 6.322], [3.911, 0.792, 6.992], [8.727, 9.536, 7.503], [6.562, 2.63, 9.688], [3.847, 7.892, 8.057], [7.571, 8.349, 12.834], [3.892, 2.138, 6.034], [4.679, 3.568, 8.046], [0.535, 7.675, 8.391], [0.061, 2.708, 6.582], [8.454, 2.997, 11.513], [7.195, 4.681, 6.084], [7.486, 8.92, 6.671], [1.434, 8.998, 8.635], [0.747, 5.16, 5.572], [8.657, 7.359, 13.457], [3.81, 9.864, 6.211], [0.085, 7.121, 9.853], [7.862, 8.569, 11.218], [1.472, 4.807, 18.871], [3.465, 1.644, 12.563], [7.202, 4.192, 7.622], [10.064, 4.243, 6.233], [7.387, 5.188, 12.448], [3.493, 5.632, 11.184], [5.148, 2.332, 8.974], [7.341, 6.294, 6.023], [0.371, 0.977, 8.838], [4.375, 2.71, 11.739], [2.241, 0.216, 10.572], [2.702, 7.331, 5.699], [9.688, 4.899, 7.684], [8.979, 2.593, 8.658], [5.714, 4.137, 5.606], [0.751, 7.302, 12.516], [1.919, 5.525, 10.877], [8.188, 4.969, 9.865], [9.943, 1.676, 7.706], [3.777, 6.865, 12.196], [5.21, 1.019, 7.987], [3.974, 9.548, 12.373], [9.868, 0.738, 24.586], [8.467, 3.486, 18.717], [3.029, 9.606, 15.905], [1.119, 3.131, 22.57], [2.872, 4.548, 23.052], [1.119, 1.886, 24.158], [8.125, 7.13, 24.161], [1.604, 3.777, 17.046], [6.371, 4.549, 23.051], [7.77, 3.118, 20.562], [5.91, 5.09, 16.754], [8.206, 8.925, 20.297], [8.089, 7.495, 18.962], [1.943, 8.48, 17.006], [5.154, 6.733, 19.464], [8.13, 8.38, 22.579], [9.716, 1.139, 13.824], [1.121, 5.659, 22.771], [9.872, 9.794, 23.064], [1.123, 8.38, 22.578], [3.314, 5.761, 19.326], [10.01, 9.524, 20.924], [9.875, 8.427, 24.541], [2.87, 8.429, 24.534], [8.12, 1.883, 24.156], [2.869, 3.181, 24.527], [4.426, 3.914, 18.937], [9.18, 1.634, 18.18], [9.87, 3.179, 24.532], [4.62, 0.41, 22.768], [2.492, 1.801, 20.229], [0.452, 5.162, 16.372], [4.77, 9.237, 18.699], [2.837, 7.145, 20.54], [4.401, 8.384, 20.485], [6.039, 0.296, 18.413], [4.622, 5.663, 22.763], [7.063, 1.884, 17.436], [6.368, 3.18, 24.522], [2.888, 4.29, 20.946], [2.869, 9.797, 23.061], [4.288, 2.731, 20.512], [2.875, 5.986, 24.58], [8.151, 0.039, 19.045], [8.123, 0.407, 22.772], [9.749, 4.242, 20.906], [8.355, 6.017, 15.973], [10.225, 1.562, 20.206], [2.87, 0.74, 24.583], [0.248, 3.407, 13.619], [1.118, 0.408, 22.773], [4.618, 3.136, 22.568], [6.37, 9.798, 23.06], [6.409, 4.355, 20.955], [6.372, 5.986, 24.579], [6.342, 9.41, 20.884], [8.126, 3.131, 22.57], [8.123, 5.66, 22.768], [0.952, 3.309, 20.278], [5.34, 3.207, 17.198], [4.619, 1.886, 24.152], [4.624, 7.133, 24.158], [9.871, 5.984, 24.584], [9.872, 4.546, 23.056], [6.559, 9.732, 16.772], [1.122, 7.131, 24.163], [3.439, 3.471, 16.414], [6.373, 8.428, 24.532], [2.93, 9.785, 20.953], [4.622, 8.385, 22.576], [6.368, 0.74, 24.581], [1.189, 0.017, 20.218], [8.754, 3.297, 15.123], [0.206, 1.948, 11.898], [3.944, 4.246, 11.918], [0.539, 8.007, 15.686], [0.538, 2.594, 18.221], [1.209, 9.694, 18.445], [4.499, 1.33, 17.608], [3.329, 1.248, 15.444], [5.99, 7.921, 12.953], [5.921, 2.527, 12.2], [10.328, 9.237, 13.816], [1.138, 2.305, 15.628], [9.208, 5.631, 17.962], [5.867, 7.478, 17.448], [7.387, 0.874, 15.239], [3.046, 6.903, 17.597], [9.509, 1.177, 16.294], [10.151, 5.771, 14.374], [5.663, 2.59, 15.21], [6.885, 4.667, 14.69]]}, "structure_after_r2SCAN": {"cell_angstrom": [10.5, 10.5, 30.0], "elements": "O O O Si O O Si O O Si Si Si O O Si Si O Si O Si O Si Si Si O O Si O Si O O O Si Si O O Si O O Si O O Si O O O O O O O O O O Si O Si Si O O Si O O O O O O O O Si O O O O O O O Hf Hf Hf Hf Hf Hf O Hf O Hf O O O O Hf O Hf O O O Hf O O Hf O O O O O O Hf Hf O O O O Hf Hf O O O O O O O O O O Hf O O O O O Hf Hf Hf Hf O Hf O Hf O O O O O Hf O Pr O O O O O La O O Pr O Pr La Pr O O La O La", "tags": "10010000100000111011110111110010001010000100001011110011000110000111010121122221211111121222112222112211111121212121211121222121221122221212122111111111111111111111", "positions_angstrom": [[1.568, 0.057, 13.094], [1.394, 6.51, 7.671], [8.62, 4.161, 5.414], [0.554, 6.331, 11.21], [8.257, 10.079, 8.953], [5.277, 7.773, 5.885], [3.845, 8.242, 6.453], [9.301, 0.424, 6.852], [4.991, 8.36, 10.383], [4.896, 7.31, 9.164], [1.675, 0.043, 9.039], [8.517, 4.153, 8.542], [9.757, 8.275, 7.585], [2.667, 0.768, 8.002], [8.33, 9.958, 10.591], [7.048, 2.105, 11.134], [9.739, 10.348, 11.224], [6.628, 7.547, 6.739], [4.384, 5.908, 9.827], [2.787, 0.136, 12.093], [4.095, 2.236, 10.195], [9.631, 2.11, 14.987], [4.367, 3.67, 6.456], [4.661, 8.176, 11.963], [7.195, 0.542, 11.091], [10.076, 5.021, 11.573], [8.508, 4.585, 11.456], [5.352, 1.579, 20.101], [2.022, 5.938, 6.288], [6.277, 7.185, 8.306], [7.618, 9.716, 13.601], [3.202, 4.806, 6.322], [3.911, 0.792, 6.992], [8.727, 9.536, 7.503], [6.547, 2.635, 9.691], [3.847, 7.892, 8.057], [7.479, 8.361, 12.778], [3.892, 2.138, 6.034], [4.679, 3.568, 8.046], [0.535, 7.675, 8.391], [0.061, 2.708, 6.582], [8.438, 2.886, 11.474], [7.195, 4.681, 6.084], [7.486, 8.92, 6.671], [1.434, 8.998, 8.635], [0.747, 5.16, 5.572], [8.611, 7.429, 13.382], [3.81, 9.864, 6.211], [0.077, 7.084, 9.837], [7.769, 8.549, 11.157], [0.82, 4.662, 18.942], [3.319, 1.676, 12.508], [7.202, 4.192, 7.622], [10.064, 4.243, 6.233], [7.594, 5.045, 12.632], [3.476, 5.637, 11.158], [5.148, 2.332, 8.974], [7.341, 6.294, 6.023], [0.371, 0.977, 8.838], [4.307, 2.703, 11.73], [2.23, 0.175, 10.562], [2.702, 7.331, 5.699], [9.688, 4.899, 7.684], [8.979, 2.593, 8.658], [5.714, 4.137, 5.606], [0.681, 7.224, 12.508], [1.926, 5.51, 10.795], [8.162, 4.907, 9.907], [9.943, 1.676, 7.706], [3.682, 6.897, 12.153], [5.21, 1.019, 7.987], [3.964, 9.582, 12.392], [9.082, 0.48, 24.598], [7.475, 3.363, 18.706], [2.235, 9.43, 15.826], [0.332, 2.873, 22.582], [2.085, 4.29, 23.064], [0.332, 1.628, 24.17], [7.338, 6.872, 24.173], [1.029, 3.63, 17.141], [5.584, 4.291, 23.063], [6.938, 2.923, 20.563], [5.346, 4.861, 16.683], [7.474, 8.652, 20.287], [7.448, 7.206, 18.946], [1.389, 8.241, 17.074], [4.483, 6.544, 19.559], [7.344, 8.122, 22.591], [9.643, 0.881, 13.903], [0.334, 5.401, 22.783], [9.085, 9.536, 23.076], [0.336, 8.122, 22.59], [2.664, 5.555, 19.405], [9.244, 9.302, 20.928], [9.088, 8.169, 24.553], [2.084, 8.171, 24.546], [7.334, 1.625, 24.168], [2.082, 2.923, 24.539], [3.726, 3.69, 18.927], [8.398, 1.459, 18.189], [9.083, 2.921, 24.544], [3.833, 0.152, 22.78], [1.715, 1.612, 20.132], [-0.013, 5.02, 16.405], [3.967, 9.024, 18.666], [2.104, 6.963, 20.539], [3.658, 8.211, 20.491], [5.318, 0.026, 18.43], [3.835, 5.405, 22.775], [6.392, 1.588, 17.452], [5.581, 2.922, 24.534], [2.165, 4.057, 20.962], [2.082, 9.539, 23.072], [3.526, 2.504, 20.509], [2.088, 5.728, 24.592], [7.406, -0.222, 19.062], [7.336, 0.148, 22.784], [8.96, 3.978, 20.89], [7.868, 5.636, 15.857], [9.543, 1.327, 20.06], [2.083, 0.482, 24.595], [-0.216, 3.274, 13.841], [0.331, 0.15, 22.785], [3.831, 2.878, 22.58], [5.583, 9.539, 23.072], [5.545, 4.102, 20.98], [5.585, 5.728, 24.591], [5.593, 9.167, 20.848], [7.339, 2.873, 22.582], [7.336, 5.401, 22.78], [0.184, 3.124, 20.282], [4.736, 3.027, 17.226], [3.832, 1.628, 24.164], [3.837, 6.874, 24.17], [9.084, 5.726, 24.596], [9.085, 4.288, 23.068], [5.823, 9.461, 16.766], [0.335, 6.873, 24.174], [2.86, 3.317, 16.402], [5.586, 8.17, 24.544], [2.186, 9.602, 20.973], [3.835, 8.127, 22.588], [5.581, 0.482, 24.592], [0.442, -0.23, 20.228], [8.125, 2.812, 15.082], [0.102, 1.84, 12.104], [3.939, 4.261, 11.925], [0.015, 7.736, 15.76], [-0.527, 2.821, 18.206], [0.561, 9.38, 18.501], [3.83, 1.139, 17.614], [2.773, 1.096, 15.491], [5.927, 7.825, 12.875], [5.859, 2.502, 12.2], [10.27, 9.099, 13.907], [0.548, 2.076, 15.878], [8.644, 5.281, 17.986], [5.193, 7.182, 17.498], [6.801, 0.574, 15.316], [2.523, 6.639, 17.594], [8.892, 0.844, 16.39], [9.741, 5.652, 14.388], [5.079, 2.305, 15.229], [6.423, 4.34, 14.66]]}, "notes_on_the_results": {"known_limit": "Where our DFT code holds a lanthanide's 4f shell in the core, it uses pslibrary's PAW files with an added f projector. That projector was set by agreement with VASP, so a repeat in VASP isn't wholly independent. "}, "run_times": ["melt and quench of 2 cells with the learned potential PET-MAD, 64 runs (164 atoms): 2,612 to 6,873 s each on 4 vCPUs (AMD EPYC, Intel Xeon).", "r²SCAN relaxation in our DFT code, 126 runs (164 atoms): 172 to 1,145 s each on 16 vCPUs (AMD EPYC, Intel Xeon).", "HSE06 single point in our DFT code, 4 runs (164 atoms): 485 to 807 s each on 16 vCPUs (AMD EPYC, Intel Xeon)."]}